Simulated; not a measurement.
{"formula": "V2Fe2Au", "space_group": "P4/mbm", "property": "optical response and colour of a metal", "method": {"name": "r²SCAN", "program": "dft", "known_error": "In our tests on 21 metals, its reflectance near 633 nm missed the measured one by 4 percentage points in the median, but by 19 to 28 in copper, TiN and AuAl₂, and in an earlier test by 38 in VN."}, "notes": ["The spectrum is that of independent particles, without local fields or spin–orbit coupling. The free electrons' damping isn't calculated, but taken as 0.1 eV. The transitions between bands are smeared by 0.1 eV, and their lifetimes, which would smooth peaks and dips, are left out.", "A reflectance is a flat surface's at normal incidence, and the colour is that of its mirror reflection in daylight. They and ε are means over polarisations. The film is free-standing and has that mean ε, and the sunlight is AM1.5G. The sphere is far smaller than the wavelength, and a value for a range is a mean over photon energy.", "r²SCAN puts the filled d bands of Au too high, so any transitions from them begin too low, in a true metal by some tenths of an eV. These are the figures of the magnetic order that is given, and can change much with that order. The plasma energy and colour can be far off if the moments are false.", "The lowest plasmon is taken as the first energy at which ε₁ rises through zero with an ε₂ under 2, or under 5 if that zero is sharp. The strongest peak of energy loss can lie far higher. Over 8 eV ε₁ often grazes zero, so the plasmon can be many eV wide, and another zero could have counted. Its energy hasn't been tested against measurement.", "The remaining notes are on the crystal's structure and ground state.", "r²SCAN puts the magnetic metals Cr, Fe and Co too low in energy beside many of their compounds, so one that has been made can seem unstable, most of all where that element is among its competing phases.", "r²SCAN can give a metal moments that are too large, or that the real one lacks, and can choose the wrong order.", "r²SCAN's large moments on V made several metals' volumes over 5% too large in our tests."], "values": {"unscreened_plasma_energy_of_free_electrons_eV": 3.26, "least_unscreened_plasma_energy_over_polarisations_eV": 2.63, "polarisation_of_plasmon_and_onset": "along c", "lowest_plasmon_eV": 11.74, "interband_onset_eV": null, "reflectance_percent": {"450 nm": 57, "550 nm": 58, "633 nm": 57, "650 nm": 57}, "permittivity_at_633_nm": {"ε1": 2.2, "ε2": 25}, "interband_ε2": {"0.5 eV": 81, "0.75 eV": 65, "1 eV": 53, "1.25 eV": 42, "1.5 eV": 31, "2 eV": 25, "3 eV": 19, "5 eV": 9.8}, "colour_CIELAB": {"L*": 80, "a*": -1, "b*": 1, "C*": 1}, "sunlight_absorbed_by_an_opaque_piece_percent": 39, "daylight_through_a_10_nm_film_percent": 17, "width_of_hyperbolic_range_eV": 0.0, "absorption_of_a_small_sphere_in_water_um2_per_um3": {"400 to 700 nm": 12, "700 to 1350 nm": 4.1}, "mean_interband_ε2_from_800_to_2500_nm": 52}, "structure": {"cell": {"a": 6.933, "c": 2.843}, "sites": [["V", "4g", 0.1652, 0.6652, 0], ["Fe", "4h", 0.3696, 0.8696, 0.5], ["Au", "2b", 0, 0, 0.5]], "relaxed_in": "r²SCAN", "starting_structure": "a calculated one from the Alexandria database"}, "ground_state": {"method": "r²SCAN", "program": "dft", "energy_above_hull_meV_per_atom": 226, "magnetic_order": "ferrimagnetic"}, "notes_on_the_results": {"notes": ["The free electrons' plasma energy is 3.26 eV (2.6 across c and 4.2 along c). The plasmon is given for light polarised along c, where the crystal conducts best. That polarisation's ε₁ first rises through zero at 0.86 eV, but with an ε₂ of 60 that is too damped to count as a plasmon. The lowest zero that is sharp, or has little loss, is the plasmon at 11.74 eV.", "For light polarised along c, the ε₂ of the transitions between bands is already over 1 at 0.3 eV, the lowest energy that is looked at, so no onset is given. A clear window, in which it stays under 1 just above the plasmon, is looked for only where the plasmon lies under 5 eV.", "At 633 nm, by axis, ε is 5.2 + 26i across c and −3.7 + 24i along c. Depending on the polarisation, it reflects 55% across c and 60% along c, a contrast of 5 points.", "The absorption of a small sphere of it in water has no strong, clear peak between 0.5 and 5 eV, but rises to 53 μm² per μm³ by 5 eV. The sphere's plasmon needs ε₁ near −3.5 and a small ε₂.", "From 1.31 eV to 2.27 eV, ε₁ is negative for one polarisation and positive for another, and that is the widest of several such stretches. But to count as hyperbolic it has to be larger in size than ε₂ in both, and no such range is 0.05 eV wide. Within that stretch it comes nearest at 1.87 eV, where ε is 5.2 + 25i across c and −5.2 + 25i along c."]}, "run_times": {"this_property": ["r²SCAN single point with independent-particle optics (10 atoms, 600 k-points, 300-point k-mesh for the optics, 163 bands, k·p interpolation between the k-points, spin-polarised): 4.7 min on 4 vCPUs (Intel Xeon)."]}}